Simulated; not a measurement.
{"formula": "BaAu2SnS4", "space_group": "I222", "property": "Seebeck coefficient against doping and temperature", "of": {"carriers": "electrons"}, "method": {"name": "Boltzmann equation at a constant relaxation time, on HSE06's bands with spin–orbit coupling, as our own script fitted them to its levels and r²SCAN's", "program": "Our DFT code and BoltzTraP2 26.3.1", "known_error": "In our tests on 16 doped crystals with gaps under 1 eV in r²SCAN, it missed 66 measured coefficients by 20 μV/K in the median, and nine in ten by under 70."}, "notes": ["BoltzTraP2 interpolated the bands from 149 k-points that symmetry leaves distinct, and misses further points near the edges by about 1 meV.", "Each mass is that of one parabolic band with as many electrons and the same conductivity or Seebeck coefficient.", "The values without an axis are for grains of all orientations side by side.", "While one sign of carrier conducts, the coefficient depends on how the relaxation time changes with energy, and not on its length. The second set of values has scattering in proportion to the density of states, which in doped crystals missed measurements by more, nearly always falling short, and sometimes had the wrong sign.", "Doping only moves the Fermi level in the static crystal's bands, which is crude at 10²¹ per cm³. Phonon drag and polarons are left out, and whether the crystal can be so doped or so heated isn't calculated."], "caution": "The crystal's structure or ground state is in some doubt; see the notes after the results.", "structure": {"cell": {"a": 6.533, "b": 7.811, "c": 8.136}, "sites": [["Ba", "2a", 0, 0, 0], ["Au", "4j", 0, 0.5, 0.1806], ["Sn", "2c", 0, 0, 0.5], ["S", "8k", 0.2125, 0.1758, 0.323]], "relaxed_in": "r²SCAN+rVV10", "starting_structure": "a calculated one, made by putting other elements into a structure from the Materials Project or the Crystallography Open Database and relaxing it with the learned potential PET-OMat"}, "values": {"net_doping_per_cm3": [1e+18, 1e+19, 1e+20, 1e+21], "seebeck_coefficient_microvolt_per_K": {"300 K": [-377, -189, -56, -39], "600 K": [-468, -274, -109, -59], "900 K": [-533, -338, -164, -75]}, "seebeck_coefficient_with_scattering_by_density_of_states_microvolt_per_K": {"300 K": [-328, -145, -26, 62], "600 K": [-412, -219, -53, 70], "900 K": [-466, -269, -88, 52]}, "seebeck_coefficient_by_axis_microvolt_per_K": {"a": {"300 K": [-379, -190, -56, -43], "600 K": [-469, -275, -110, -64], "900 K": [-536, -340, -167, -80]}, "b": {"300 K": [-376, -188, -53, -40], "600 K": [-464, -270, -102, -58], "900 K": [-526, -331, -156, -74]}, "c": {"300 K": [-377, -189, -57, -35], "600 K": [-470, -275, -112, -54], "900 K": [-536, -341, -167, -69]}}, "conductivity_over_relaxation_time_1e18_per_ohm_m_s": {"300 K": [0.067, 0.66, 5.9, 25], "600 K": [0.062, 0.61, 5.3, 22], "900 K": [0.051, 0.51, 4.3, 19]}, "conductivity_over_relaxation_time_by_axis_1e18_per_ohm_m_s": {"a": {"300 K": [0.082, 0.81, 7.3, 32], "600 K": [0.076, 0.75, 6.6, 28], "900 K": [0.064, 0.63, 5.4, 24]}, "b": {"300 K": [0.061, 0.6, 5.2, 18], "600 K": [0.055, 0.55, 4.6, 16], "900 K": [0.045, 0.44, 3.7, 14]}, "c": {"300 K": [0.058, 0.58, 5.1, 25], "600 K": [0.054, 0.53, 4.7, 21], "900 K": [0.045, 0.45, 3.9, 17]}}, "undoped_seebeck_coefficient_microvolt_per_K": {"900 K": -37}, "undoped_seebeck_coefficient_with_scattering_by_density_of_states_microvolt_per_K": {"900 K": -265}, "undoped_seebeck_coefficient_by_axis_microvolt_per_K": {"a": {"900 K": -481}, "b": {"900 K": 258}, "c": {"900 K": 1}}, "undoped_conductivity_over_relaxation_time_1e18_per_ohm_m_s": {"900 K": 0.00042}, "undoped_conductivity_over_relaxation_time_by_axis_1e18_per_ohm_m_s": {"a": {"900 K": 0.00037}, "b": {"900 K": 0.0005}, "c": {"900 K": 0.00039}}, "undoped_carriers_of_each_sign_per_cm3": {"900 K": 4300000000000000.0}, "fermi_level_above_the_conduction_band_bottom_eV": {"300 K": [-0.05, 0.02, 0.18, 0.47], "600 K": [-0.15, -0.03, 0.16, 0.43], "900 K": [-0.29, -0.11, 0.11, 0.39]}, "conductivity_mass_in_electron_masses": {"300 K": [0.42, 0.43, 0.48, 1.1], "600 K": [0.46, 0.46, 0.53, 1.3], "900 K": [0.55, 0.56, 0.65, 1.5]}, "seebeck_mass_in_electron_masses": {"300 K": [0.4, 0.4, 0.41, 1.3], "600 K": [0.41, 0.41, 0.43, 1.0], "900 K": [0.45, 0.46, 0.5, 0.87]}, "highest_power_factor_over_relaxation_time_1e10_W_per_m_K2_s": {"300 K": 3.8, "600 K": 7.7, "900 K": 12}, "doping_at_that_power_factor_per_cm3": {"300 K": 1e+21, "600 K": 1e+21, "900 K": 2e+20}, "seebeck_coefficient_at_that_power_factor_microvolt_per_K": {"300 K": -39, "600 K": -59, "900 K": -127}, "with_a_coefficient_of_at_least_100_microvolt_per_K": {"highest_power_factor_over_relaxation_time_1e10_W_per_m_K2_s": {"300 K": 2.5, "600 K": 6.6}, "doping_at_that_power_factor_per_cm3": {"300 K": 2e+19, "600 K": 6e+19}, "seebeck_coefficient_at_that_power_factor_microvolt_per_K": {"300 K": -132, "600 K": -143}}, "gap_of_these_bands_eV": 1.46}, "ground_state": {"method": "r²SCAN+rVV10", "program": "our DFT code", "energy_above_hull_meV_per_atom": 24, "magnetic_order": "none"}, "repeats": [{"of": "Boltzmann transport at a constant relaxation time", "report": ["VASP repeated HSE06, without spin–orbit coupling and on a coarser k-mesh, at 20 of the fit's k-points, chiefly those near the carriers' band edges. Its levels near the edges there differ from our DFT code's by up to 16 meV, and the fit was made again with those differences added. What the finer mesh and the coupling do to the bands is still our DFT code's, and is unchecked. The interpolation, the sums and what is assumed of the scattering are the same for both codes.", "The bands then have a gap of 1.48 eV.", "At the same dopings, the Seebeck coefficients in μV/K are −378, −189, −56 and −40 at 300 K; −469, −274, −110 and −60 at 600 K; −535, −339, −166 and −76 at 900 K.", "Undoped, the coefficient is −34 at 900 K.", "The doped conductivities over the relaxation time, in 10¹⁸/(Ω m s), are 0.067, 0.66, 5.8 and 25 at 300 K; 0.062, 0.61, 5.3 and 22 at 600 K; 0.051, 0.5, 4.3 and 19 at 900 K."], "run_times": {"this_calculation": ["Our DFT code, HSE06 single point with band energies, 4 runs (8 atoms, 16 k-points, bands at 5 k-points): 7 to 39 s each on 16 vCPUs, summing to 80 s.", "BoltzTraP2, band interpolation and Boltzmann transport (8 atoms, 6 bands, 149 irreducible k-points): 5 s on 4 vCPUs (Intel Xeon).", "BoltzTraP2, band interpolation and search for valleys (8 atoms, 6 bands, 149 irreducible k-points): 3 s on 4 vCPUs (Intel Xeon)."]}}], "notes_on_the_results": {"notes": ["The bands are r²SCAN's, corrected by a fit to HSE06's own levels at 40 k-points. Near the edges the fit misses a point that is left out of it by about 3 meV, on average.", "The bands have a gap of 1.46 eV, against a gap of 0.99 eV in r²SCAN with spin–orbit coupling.", "Within 0.3 eV of their bottom, the conduction bands have minima at Γ (one valley).", "The undoped values hang on the gap, and the coefficient above all on the assumption that electrons and holes have the same relaxation time. At 900 K they hold only for a perfect crystal, since a real one's defects can outnumber so few carriers. At 300 and 600 K the gap is too wide for the sums to give them.", "The highest power factor is sought among the dopings of 10¹⁷ to 10²¹ per cm³ that give the coefficient the carriers' own sign, and leave the Fermi level within 0.5 eV of the gap. At 300 and 600 K it is still rising at one of those limits. At 300 and 600 K its coefficient is under 100 μV/K in size, so the carriers' own conduction of heat would leave a poor thermoelectric.", "The remaining notes are on the crystal's structure and ground state.", "The crystal lies 24 meV per atom above another structure of this formula, one from OQMD in space group C222_1.", "At its size, the gap in r²SCAN+rVV10 is typically 20 to 40% too narrow, by our tests, and can be under half the real one."]}, "run_times": {"this_property": ["Our DFT code, r²SCAN single point, 2 runs (8 atoms): 8 s (45 k-points) and 14 s (192 k-points) on 4 vCPUs (AMD EPYC).", "Our DFT code, r²SCAN single point with band energies, 2 runs (8 atoms, 45 k-points): 10 s (bands at 8 k-points) and 16 s (bands at 51 k-points) on 4 vCPUs (AMD EPYC).", "Our DFT code, r²SCAN+SOC single point with band energies, 4 runs (8 atoms, 45 k-points): from 7 s (bands at 17 k-points) to 16 s (bands at 61 k-points) on 16 vCPUs (AMD EPYC), summing to 47 s.", "Our DFT code, r²SCAN+SOC single point with band energies (8 atoms, 45 k-points, bands at 8 k-points): 17 s on 4 vCPUs (Intel Xeon 6975P-C).", "Our DFT code, HSE06+SOC single point with band energies, 2 runs (8 atoms, 3×3×3 k-mesh, light settings): 78 s (bands at 14 k-points) and 3.4 min (bands at 18 k-points) on 16 vCPUs.", "BoltzTraP2, band interpolation and Boltzmann transport (8 atoms, 6 bands, 149 irreducible k-points): 3 s on 4 vCPUs (AMD EPYC).", "BoltzTraP2, band interpolation and search for valleys (8 atoms, 6 bands, 149 irreducible k-points): 2 s on 4 vCPUs (AMD EPYC)."]}}